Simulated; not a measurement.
{"property": "capture of carriers at a defect's level", "host": "4H-SiC", "formula": "SiC", "space_group": "P6_3mc", "defect": "Al on a site of Si next to Be on a site of Si", "symbol": "Al_Si–Be_Si", "level": "(-1/-2)", "lies_on": "the hexagonal site of Si and the quasi-cubic site of Si", "method": "Every value is calculated by DFT, and not measured, in our plane-wave PAW DFT code. Each is under its method's name: the screened hybrid HSE06; DD-r²SCAN, which is r²SCAN with a share of 1/ε∞ = 0.151 of unscreened exact exchange; the middle-range hybrid HISS; or plain r²SCAN, whose gap is too narrow. The cell has 160 sites, on r²SCAN's lattice, with a shifted 2×2×2 k-mesh and smooth cutoffs centred on 390 eV (HSE06, DD-r²SCAN, HISS and r²SCAN). Each charge's start came from a search of many sites, shapes and spins in r²SCAN and HSE06, on an earlier build. HSE06 relaxed those starts. To find two states that a downhill path joins, one charge's structure is then given the other charge and relaxed. Each method relaxed both states at those spins, and followed each along the line through the minima, with closed shells kept unpolarised. Lower electronic states were searched for at both minima's structures, and not at the other points. The points take a looser SCF tolerance than the default, which moved a test's energy by under 0.2 meV. Where the carrier leaves its orbital on the defect, the difference of the two curves is extended as a straight line. Levels have Kumagai and Oba's correction (Phys. Rev. B 89, 195205), and count from that method's own band edges. The ions beyond the cell are added, as a second vibration that a point charge displaces, to the relaxation energies, Huang–Rhys factors, light, barriers and cross-sections. Cross-sections follow Alkauskas, Yan and Van de Walle (Phys. Rev. B 90, 075202), on each method's anharmonic curves. All take HSE06's electron–phonon coupling with the bands within 26 meV of the edge, uncorrected for the cell's charge, and a point charge's Sommerfeld factor at HSE06's harmonic mean mass. That analysis is by our own code. There is no spin–orbit coupling, dispersion term, vibrational entropy or narrowing of the gap by vibrations.", "lab_check": {"result": "This kind missed most of the marks that were set before it was compared with measurements. Only its levels passed. The figures are HSE06's, mostly for Si, Ge and GaN, and no gate oxide or silicon nitride was checked.", "levels": "Passed in HSE06 and DD-r²SCAN, and missed in the other two. 55 of 57 were found, and missed by 0.13 eV on average (10% of the gap), and by up to 0.67. DD-r²SCAN's missed by 0.13, HISS's by 0.18 and r²SCAN's by 0.28. Differences within a host missed by 0.14 eV, which is 90% of their mean size, though those over 0.2 eV had the right sign in 93% of pairs. The only three in oxides (Ga₂O₃ and ZnO) were all about 0.4 eV too shallow (34 to 71% of their depth). HSE06's gaps of GaN and AlN are 8% too narrow, and the other hybrids' 5 to 16% too wide. Oxides' gaps may be further off.", "relaxation_energies": "Missed. 20 were too large by 0.17 eV on average (53% of the measured mean), as an offset and not a factor, and the other hybrids' were larger still. In GaN about 0.07 eV of that comes from how the measured ones are defined. Changes within a host were good to 28%, and those over 0.1 eV had the right sign in 96% of pairs. Ten phonon energies were 37% too low, largely as they leave out the ions beyond the cell.", "light": "Missed. All 16 energies were too low, by 0.45 eV on average (17%; DD-r²SCAN's missed by 12% and HISS's by 11%) and by up to 1.3 in ZnO, though changes over 0.2 eV within a host all had the right sign. Ten widths in GaN were within 11% on average, but their order was unreliable.", "cross_sections": "Missed badly. 30 of 44 got a value. The 16 that release under three times their relaxation energy were off by a median factor of 10, and by up to 10⁵. The other 14 were off by a median factor of about 6,000, and by up to 10¹⁰ or more, nearly all too low, as were all 7 at attractive centres.", "barriers": "Missed. The cross-sections' own had a value for only 11, which missed by 0.02 eV on average, or as much as their size. Of the 16 classical barriers on the curves, 8 were under 0.1 eV, and the rest were 0.12 to 2.3 eV. So a high barrier or a small cross-section here doesn't show that the real capture is slow."}, "known_error": "A random sample, of 69 levels of 25 defects, was repeated in HSE06 in a cell about twice as large, at one k-point. In gaps over 2 eV the levels moved by 0.3% of the gap on average, the relaxation energies by 1.5% of their mean and the barriers by 5% of theirs. In narrower gaps those were 1.3%, 7% and 27%, the last mostly in a few cases. Cross-sections typically moved under twofold, but at worst by over 10⁵ (in Ge). By the later, fuller set of those repeats, about one in nine distances between the minima, and one in seven Huang–Rhys factors, moved by 10% or more. Searching 26 crossings in all coordinates changed their barriers by about 20% of their mean, and lowered 5 by over 0.1 eV. In a small cell, VASP's HSE06 repeated 172 sums of the two relaxation energies to 0.3% of their mean in the wider gaps, and to 0.5% in the narrower. In one more it ended in another electronic state, and was 55% higher. A barrier that rests on an extended curve is rough. Searching 61 defects again, with three times the random moves, found a lower state at 7 of their 183 stable charges (4%).", "definitions": "Q is the mass-weighted distance along the straight line from the higher charge's minimum (x = 0) to the lower's (x = 1). A charge's relaxation energy is its energy at the other's structure above its own minimum. Its phonon energy is from the cell's curvature along Q about that minimum, and its Huang–Rhys factor counts the phonons in its relaxation. A barrier on the curves is the least classical energy at which the two states meet, with the carrier at its band's edge. Tunnelling or a crossing off the line can make a real activation energy far lower, and a repulsive centre's field adds to it. Marcus's is (released − λ)²/4λ, for the mean relaxation energy λ, where the two are within twofold. A capture is inverted if it releases more than the final charge's relaxation energy. Light's energies are vertical ones, between the level and that band's edge. They're given where they lie in the gap and both charges keep the carrier on the defect, and don't show that it glows. A width is at half height, for a Gaussian. It takes one vibration along the line for all those in the cell, and so is narrower than they would give wherever soft and stiff ones both take part. A cross-section is for direct capture by many phonons alone, into one final structure, and is the coefficient over √(3kT/m), with the density-of-states mass. It leaves out capture through excited or hydrogen-like states, other vibrations, Auger capture and light, so a real one can be far larger. The carrier is taken to be in its band, though many oxides trap holes by themselves. A host's atom between the sites, with an empty site beside it, has sometimes just swung aside by about 1 Å, with its bonds whole. A small v is a vacancy.", "notes_with_values_in_HSE06_unless_they_name_another_method": ["Some of these results are doubtful; see the notes after them."], "band_gap_eV": {"HSE06": 3.14, "DD-r²SCAN": 3.5, "HISS": 3.68, "r²SCAN": 2.61}, "level_above_valence_band_eV": {"HSE06": 0.73, "DD-r²SCAN": 0.87, "HISS": 0.97, "r²SCAN": 0.53}, "distance_between_the_minima_u½Å": {"HSE06": 1.05, "DD-r²SCAN": 1.2, "HISS": 1.45, "r²SCAN": 0.73}, "longest_move_of_an_atom_Å": {"HSE06": 0.25, "DD-r²SCAN": 0.29, "HISS": 0.37, "r²SCAN": 0.16}, "part_of_each_relaxation_energy_from_ions_beyond_the_cell_eV": 0.09, "states": [{"charge": -1, "net_spin_μB": 2, "structure_in_HSE06": "One Al lies on a 4-fold site of Si, with 4 C at 1.96 to 2.00 Å. One Be lies on a 4-fold site of Si, with 4 C at 1.79 to 2.20 Å. Those two atoms are 2.98 Å apart.", "relaxation_is_a_rough_one_from_an_extended_curve_in": "HISS and r²SCAN", "relaxation_energy_eV": {"HSE06": 0.29, "DD-r²SCAN": 0.32, "HISS": 0.58, "r²SCAN": 0.15}, "phonon_energy_meV": {"HSE06": 43, "DD-r²SCAN": 43, "HISS": 45, "r²SCAN": 37}, "Huang_Rhys_factor": {"HSE06": 5.4, "DD-r²SCAN": 6.1, "HISS": 12.0, "r²SCAN": 2.5}}, {"charge": -2, "net_spin_μB": 1, "structure_in_HSE06": "One Al lies on a 4-fold site of Si, with 4 C at 1.96 to 2.00 Å. One Be lies on a 4-fold site of Si, with 4 C at 1.83 to 2.19 Å. Those two atoms are 3.21 Å apart.", "relaxation_energy_eV": {"HSE06": 0.39, "DD-r²SCAN": 0.47, "HISS": 0.67, "r²SCAN": 0.2}, "phonon_energy_meV": {"HSE06": 67, "DD-r²SCAN": 70, "HISS": 73, "r²SCAN": 56}, "Huang_Rhys_factor": {"HSE06": 5.2, "DD-r²SCAN": 6.2, "HISS": 8.7, "r²SCAN": 2.7}}], "electron_capture": {"reaction": "Al_Si–Be_Si(-1) + e⁻ → Al_Si–Be_Si(-2)", "centre": "repulsive", "energy_released_eV": {"HSE06": 2.41, "DD-r²SCAN": 2.63, "HISS": 2.71, "r²SCAN": 2.08}, "barrier_rests_on_an_extended_curve_in": "HSE06, DD-r²SCAN and HISS", "barrier_on_the_curves_eV": {"HSE06": "over 2.5", "DD-r²SCAN": "over 2.5", "HISS": "1.1 to 1.7, by where the extension begins", "r²SCAN": "not found, as the level stops moving"}, "Marcus's_barrier_eV": {"HSE06": "over 2.5", "DD-r²SCAN": "over 2.5", "HISS": 1.74, "r²SCAN": "over 2.5"}, "emitted_light_eV": {"HSE06": 2.03, "DD-r²SCAN": 2.16, "HISS": 2.04, "r²SCAN": 1.88}, "its_width_at_0_K_eV": {"r²SCAN": 0.26}, "absorbed_light_that_frees_the_carrier_eV": {"HSE06": 2.7, "DD-r²SCAN": 2.95}, "doubts_on_the_cross_section": "In HSE06 the capture releases over three times its relaxation energy, where one vibration gives far too little, and other routes usually take over.", "direct_multiphonon_cross_section_at_300_K_cm²": {"HSE06": "under 1e-24", "DD-r²SCAN": "under 1e-24"}, "in_HSE06": {"coupling_eV_per_u½Å": 0.017, "coupling_taken_at": "Al_Si–Be_Si(-2)", "Sommerfeld_factor_at_300_K": 0.014}}, "hole_capture": {"reaction": "Al_Si–Be_Si(-2) + h⁺ → Al_Si–Be_Si(-1)", "centre": "attractive", "energy_released_eV": {"HSE06": 0.73, "DD-r²SCAN": 0.87, "HISS": 0.97, "r²SCAN": 0.53}, "barrier_rests_on_an_extended_curve_in": "HSE06, DD-r²SCAN, HISS and r²SCAN", "barrier_on_the_curves_eV": {"DD-r²SCAN": "0.4 to 0.6, by where the extension begins"}, "Marcus's_barrier_eV": {"HSE06": 0.11, "DD-r²SCAN": 0.14, "HISS": 0.05, "r²SCAN": 0.17}, "emitted_light_eV": {"HSE06": 0.44, "DD-r²SCAN": 0.55}, "its_width_at_0_K_eV": {"HSE06": 0.29, "DD-r²SCAN": 0.29}, "absorbed_light_that_frees_the_carrier_eV": {"HSE06": 1.11, "DD-r²SCAN": 1.35, "HISS": 1.64, "r²SCAN": 0.72}, "doubts_on_the_cross_section": "An attractive centre often captures much faster through its hydrogen-like states.", "direct_multiphonon_cross_section_at_300_K_cm²": {"HSE06": 1.3e-15, "HISS": 5.2e-15, "r²SCAN": 2.3e-15}, "its_range_among_the_hybrids_in_decades": 0.6, "in_HSE06": {"coupling_eV_per_u½Å": 0.066, "coupling_taken_at": "Al_Si–Be_Si(-2)", "Sommerfeld_factor_at_300_K": 27.0, "coefficient_at_300_K_cm³_per_s": 1.2e-08, "cross_section_cm²": {"150 K": 2.3e-15, "450 K": 1.1e-15}, "its_activation_energy_near_300_K_eV": -0.01}}, "agreement_between_methods": {"the_level_lies": {"in the gap's lower half": "HSE06, DD-r²SCAN, HISS and r²SCAN"}, "the_electron's_capture_is": {"inverted": "HSE06, DD-r²SCAN, HISS and r²SCAN"}, "the_hole's_capture_is": {"inverted": "HSE06, DD-r²SCAN, HISS and r²SCAN"}, "range_of_λ_among_the_hybrids_as_percent_of_its_mean": 63}, "atoms_in_HSE06": {"orbital_that_takes_the_carrier": "By Löwdin's projections at x = 0.5 and one k-point, which can make like atoms differ, it has 29% on C7 (mostly p), 10% on C1 (mostly p), 10% on C2 (mostly p) and 7% on C5 (mostly p), and 8% on the half of the atoms that is furthest from the defect.", "bonds_and_near_distances_that_change_most_Å_from_-1_to_-2": ["C7–Be1 2.199 → 1.858", "C5–Be1 1.992 → 2.188", "C1–Be1 1.789 → 1.830", "C2–Be1 1.789 → 1.830", "C2–Si2 1.882 → 1.856", "C1–Si1 1.882 → 1.856"], "columns": "atom | place at x = 0, in Å from the defect's middle | move to x = 1, in Å | moments at x = 0 and 1, in μB | Bader charges likewise", "nearest_atoms": ["Al1 | -0.80 0.46 -1.17 | 0.00 0.00 0.01 | 0.04 0.03 | 2.37 2.38", "Be1 | 0.80 -0.46 1.17 | 0.07 -0.04 0.24 | 0.12 0.06 | 1.64 1.65", "C1 | 2.24 0.50 0.74 | 0.01 -0.01 -0.01 | 0.10 0.02 | -2.83 -2.88", "C2 | 0.69 -2.19 0.74 | 0.01 0.00 -0.01 | 0.10 0.02 | -2.83 -2.88", "C3 | -0.84 -1.39 -1.81 | 0.01 0.00 0.00 | 0.00 0.00 | -2.91 -2.92", "C4 | 0.79 1.42 -1.81 | 0.00 -0.01 0.00 | 0.00 0.00 | -2.91 -2.92", "C5 | -0.90 0.52 0.81 | -0.05 0.03 -0.01 | 0.42 0.47 | -2.48 -2.39", "C6 | -2.44 1.41 -1.80 | 0.00 0.00 0.00 | 0.06 0.04 | -2.85 -2.88", "C7 | 0.70 -0.41 3.37 | -0.01 0.01 -0.11 | 0.43 0.05 | -2.41 -2.85", "Si1 | 2.24 0.49 -1.14 | 0.01 -0.01 0.02 | 0.02 0.00 | 2.86 2.87", "Si2 | 0.69 -2.19 -1.15 | 0.01 0.00 0.02 | 0.02 0.00 | 2.86 2.87"]}, "curves_in_HSE06": {"columns": "x | Q in u½Å | the cell's energy in eV above its own minimum, of Al_Si–Be_Si(-1) | of Al_Si–Be_Si(-2). Brackets mark a point that the curve leaves out, as one charge's electrons are changing their state there or before it, and a dash one that wasn't obtained.", "points": ["-2.72 | -2.85 | 2.603 | –", "-2.07 | -2.17 | 1.421 | (1.825)", "-1.43 | -1.51 | 0.633 | (0.973)", "-0.78 | -0.82 | 0.171 | (0.504)", "0.00 | 0.00 | 0.000 | (0.298)", "0.25 | 0.26 | 0.015 | 0.216", "0.50 | 0.52 | 0.056 | 0.116", "0.75 | 0.79 | 0.119 | 0.033", "1.00 | 1.05 | 0.202 | 0.000", "1.53 | 1.61 | (0.406) | 0.212", "1.86 | 1.95 | – | 0.646", "2.20 | 2.31 | – | 1.452", "2.51 | 2.64 | – | 2.661"]}, "host_crystal": {"primitive_cell_Å": ["3.0779 0.0000 0.0000", "-1.5390 2.6655 0.0000", "0.0000 0.0000 10.0772"], "supercell_matrix": [[0, 4, 0], [2, -1, -1], [-5, -2, 0]], "nearest_image_Å": 12.3, "means_over_directions_in_r²SCAN": {"optical_permittivity": 6.64, "static_permittivity": 10.0, "mean_longitudinal_optical_phonon_meV": 121}, "masses_of_one_band_and_valley_in_HSE06": {"electron": {"density_of_states": 0.35, "harmonic_mean": 0.34}, "hole": {"density_of_states": 1.6, "harmonic_mean": 0.68}}}, "notes_on_the_results": {"notes_with_values_in_HSE06_unless_they_name_another_method": ["This Al_Si–Be_Si(-1) lies 0.13 eV above the lowest that was found at that charge, which lies on the hexagonal site of Si and the hexagonal site of Si. The level between the two charges' lowest states, which needs a change of site, is at 0.85 eV from the valence band's edge.", "In the search for starts this pair at -2 lay above its separated parts at every Fermi level, so there it isn't bound, and would last only while they can't move.", "In HSE06 and DD-r²SCAN the curves leave out one or more points at or between the minima, from where the energy or slope breaks from their trend, so barriers beyond that are less sure.", "In HISS the carrier changes its orbital on the defect between the minima. The curves keep to one orbital, so barriers beyond that change are less sure.", "In r²SCAN the level stops moving along the line before it reaches the conduction band. An excited state, which an extended curve may follow, or other motions could still take it there, so this doesn't show that electrons are captured slowly."]}, "run_times": ["HSE06 relaxation and search for lower electronic states in our DFT code, 4 runs (160 atoms): 24 to 34 s each on one H100.", "HSE06 in our DFT code: both charges' relaxations, the points of both curves, and the searches for lower electronic states (160 atoms): 213 s on one H100.", "HSE06 relaxation of the perfect supercell, and band edges in the primitive cell, in our DFT code (160 atoms): 12 s on one H200.", "HSE06 electron–phonon couplings with the band edges in our DFT code (160 atoms): 125 s on one H100.", "DD-r²SCAN in our DFT code: both charges' relaxations, the points of both curves, and the searches for lower electronic states (160 atoms): 302 s on one H100.", "DD-r²SCAN relaxation of the perfect supercell, and band edges in the primitive cell, in our DFT code (160 atoms): 15 s on one H100.", "HISS in our DFT code: both charges' relaxations, the points of both curves, and the searches for lower electronic states (160 atoms): 306 s on one H100.", "HISS relaxation of the perfect supercell, and band edges in the primitive cell, in our DFT code (160 atoms): 33 s on one H200.", "r²SCAN in our DFT code: both charges' relaxations, the points of both curves, and the searches for lower electronic states (160 atoms): 1,078 s on 32 vCPUs (Intel Xeon 6975P-C).", "r²SCAN relaxation of the perfect supercell, and band edges in the primitive cell, in our DFT code (160 atoms): 17 s on 32 vCPUs (AMD EPYC)."]}